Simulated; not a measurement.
{"formula": "LiGdF4", "space_group": "I4_1/a", "property": "the elastic constants, and the bulk, shear and Young's moduli", "method": {"name": "small strains, starting from the crystal as relaxed in rev-vdW-DF2", "program": "VASP 6.6.1", "run_in": "rev-vdW-DF2", "as_run": ["VASP strained the relaxed crystal, in rev-vdW-DF2."], "in_general": "The cell is strained slightly along each independent direction, its atoms are relaxed, and the elastic constants are read from the stresses, in the ground state's own method and magnetic order. The moduli are Hill's means for a dense polycrystal at 0 K. They say how a perfect crystal gives at first, and nothing of when it yields or breaks. Our DFT code, VASP or ABINIT gives the forces and stresses, and our own scripts fit the constants to them. Outside our DFT code they also relax the atoms, and they correct VASP's stress for its cutoff."}, "notes": ["VASP strained the relaxed crystal, in rev-vdW-DF2."], "values": {"bulk_modulus_in_GPa": 79, "shear_modulus_in_GPa": 31, "Young's_modulus_in_GPa": 81}, "structure": {"origin_choice": 2, "cell": {"a": 5.235, "c": 10.991}, "sites": [["Li", "4a", 0, 0.25, 0.125], ["Gd", "4b", 0, 0.25, 0.625], ["F", "16f", 0.1615, 0.0284, 0.7944]], "relaxed_in": "rev-vdW-DF2", "starting_structure": "a calculated one, made by putting other elements into a structure from the Materials Project or the Crystallography Open Database and relaxing it with the learned potential PET-OMat"}, "notes_on_the_results": {"notes": ["Elastic constants in GPa (atoms relaxed under strains of about 1%, x along a and y in the plane of a and b): C₁₁ = 111, C₁₂ = 53.2, C₁₃ = 60.5, C₃₃ = 151, C₄₄ = 36.2, C₆₆ = 24.2, C₁₆ = 11.2.", "A polycrystal, by Hill's mean: bulk modulus 79.0 GPa, shear modulus 30.5 GPa, Young's modulus 81.1 GPa, Poisson's ratio 0.33."]}, "run_times": {"this_calculation": ["The learned potential PET-OMat, finite-difference Hessian to precondition DFT's relaxation, 5 runs (12 atoms): 11 to 12 s each on 4 vCPUs (Intel Xeon), summing to 57 s.", "VASP, rev-vdW-DF2 relaxation in a fixed cell for the elastic constants, 5 runs (12 atoms, 128 k-points, spin-polarised): from 4.0 min (2 steps) to 10 min (3 steps) on 16 vCPUs (AMD EPYC), summing to 37 min.", "Together these used 9.8 vCPU-hours."]}}